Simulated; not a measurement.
{"material": "monolayer MoSSe (S side down) on Al(110)", "family": "contacts to monolayer semiconductors", "design": {"channel": "S-down-MoSSe", "contact": "Al", "face": "(110)"}, "system": "monolayer MoSSe (S side down) on Al(110)", "channel": "MoSSe (S side down)", "contact": "Al", "contact_structure": "fcc", "contact_face": "(110)", "method": "One unstrained sheet on a slab of the contact, relaxed in r²SCAN+rVV10 by our DFT code, with 0.1 eV of Gaussian smearing, from a structure that the learned potential PET-MAD had chosen and relaxed. The Fermi level and the electrostatic potential are from r²SCAN+rVV10 single points in our DFT code. The work of separation is from r²SCAN+rVV10 single points on the whole and its two parts, in our DFT code. The free sheet's HSE06 band edges, from our DFT code, with corrections for spin–orbit coupling and the k-mesh from r²SCAN+rVV10 in VASP 6.6.1 (our patched build), are placed by the electrostatic potential at the sheet's innermost atoms. The values are the cells' weighted mean. The sheet can shift the work function even of this contact's underside, so that is taken from a single point on each bare slab, with the contact's atoms left in place, in r²SCAN+rVV10 in our DFT code. The change in the vacuum level is counted from that bare underside too, so it includes any change that the sheet makes by moving the contact's top atoms.", "check_against_measurements": {"summary": "Against published spectra of 18 monolayers on clean conductors (such as those of Bruix et al.), hole barriers were 0.20 eV off (root mean square, and 0.64 at worst), and the change from one channel to another 0.13 eV off, while three monolayer transistors' electron barriers (Xing et al. and Liu et al.) were 0.16 to 0.63 eV under the calculated ones. The change from one contact to another is much less sure: in those spectra it was 0.23 eV off, no better than predicting no change (0.20), and in devices, mostly of thicker flakes that were calculated as one sheet, it was 0.34 eV off against 0.42, a gain that rests on one laboratory's series, with only 5 of 14 large calculated changes measured at half their size or more. One more measured contact gave no result, as its relaxation didn't settle. A later comparison, with one spectrum each of MoSSe, WSSe, PtTe₂, phosphorene, arsenene and PbI₂ (such as that of Sakano et al.), was worse: their hole barriers were 0.38 eV off (0.73 for phosphorene), and a change of channel 0.41 eV, against 0.73 for predicting none. Beyond those, only the dichalcogenides of Mo and W, PtSe₂, InSe and GaSe were compared. The other properties, the metallic compounds and most of the other contacts weren't.", "properties": {"electron barrier": {"bar": "missed, with an error of 0.23 eV in a change of contact in spectra, against 0.20 for predicting no change, though it met the bar in devices and, over all the spectra, for a change of channel", "least_change_taken_as_resolved": "0.45 eV"}, "hole barrier": {"bar": "missed, with an error of 0.23 eV in a change of contact in spectra, against 0.20 for predicting no change, though it met the bar in devices and, over all the spectra, for a change of channel", "least_change_taken_as_resolved": "0.45 eV"}}, "failed": {"a barrier's change between two contacts, against spectra": "an error in a change of 0.23 eV, against a bar of 0.40 and 0.20 for predicting no change, though it beat that against devices"}}, "limits": "This is an ideal, clean and static contact to an undoped sheet, unlike a metal that is evaporated straight onto one. The free sheet's edges are moved rigidly, which leaves out the contact's screening of the gap and the mixing of their states. Barriers read from transistors can be far lower. Only pure Fe, Co and Ni have spin, and no charge density wave is looked for, though a contact's free top layer can relax into one. A thin slab's work function and the change in its vacuum level swing with its thickness, and the sheet can settle differently on each slab. Here the two slabs' changes are 0.14 eV apart (3.5% of the work function).", "notes": ["its edges are moved with the potential at its middle, so once carriers enter a band that lies on one side, the barriers can be off by about 0.3 eV"], "definitions": "The electron barrier is the sheet's conduction edge less the Fermi level, and the hole barrier the Fermi level less its valence edge. The spacing is between the two facing planes of atoms. The work of separation parts the two without letting either relax.", "free_sheet": {"structure": "Janus 2H", "lattice_A": [3.237, 3.237], "ionisation_energy_eV": 6.376, "electron_affinity_eV": 4.429}, "values": {"electron_barrier_eV": 0.277, "hole_barrier_eV": 1.67, "work_function_of_slab_underside_eV": 3.988, "vacuum_level_change_on_adding_sheet_eV": 0.004, "rigid_work_of_separation_J_per_m2": 0.777, "spacing_between_outer_planes_A": 2.406}, "cells": [{"contact_thickness": "6 planes", "contact_strains": [0.0143, -0.0062], "area_A2": 45.36, "weight": 0.5, "values": {"electron_barrier_eV": 0.27, "hole_barrier_eV": 1.677, "work_function_of_slab_underside_eV": 3.91, "vacuum_level_change_on_adding_sheet_eV": 0.074, "rigid_work_of_separation_J_per_m2": 0.8, "spacing_between_outer_planes_A": 2.393}, "largest_force_eV_per_A": 0.028, "structure_from_learned_potential": {"cell_A": [[0.0, 5.606, 0.0], [-8.092, -2.803, 0.0], [0.0, 0.0, 26.562]], "symbols": ["Mo", "S", "Se", "Mo", "S", "Se", "Mo", "S", "Se", "Mo", "S", "Se", "Mo", "S", "Se", "Al", "Al", "Al", "Al", "Al", "Al", "Al", "Al", "Al", "Al", "Al", "Al", "Al", "Al", "Al", "Al", "Al", "Al", "Al", "Al", "Al", "Al", "Al", "Al"], "positions_A": [[-11.732, 1.014, 17.866], [-11.747, 2.882, 16.343], [-11.74, 2.898, 19.546], [-8.509, 1.013, 17.866], [-8.49, 2.882, 16.343], [-8.5, 2.897, 19.546], [-10.12, 3.838, 17.852], [-10.118, 5.693, 16.321], [-10.12, 5.685, 19.562], [-5.275, 1.025, 17.85], [-5.232, 2.885, 16.315], [-5.269, 2.886, 19.55], [-6.874, 3.829, 17.85], [-6.913, 5.689, 16.315], [-6.879, 5.69, 19.551], [-0.03, 0.012, 13.917], [-4.018, 0.012, 13.918], [0.059, 2.805, 13.951], [-4.11, 2.805, 13.952], [-6.071, 1.408, 12.656], [-2.025, 4.196, 12.685], [-6.069, -1.393, 12.656], [-2.024, 1.424, 12.665], [-4.046, 0.0, 11.113], [0.0, 2.803, 11.113], [-4.046, 2.803, 11.113], [0.0, 0.0, 11.113], [-2.023, 4.204, 9.792], [-6.069, -1.402, 9.792], [-2.023, 1.402, 9.792], [-6.069, 1.402, 9.792], [0.0, 2.803, 8.288], [-4.046, 2.803, 8.288], [0.0, 0.0, 8.288], [-4.046, 0.0, 8.288], [-6.069, -1.402, 7.0], [-2.023, 1.402, 7.0], [-6.069, 1.402, 7.0], [-2.023, 4.204, 7.0]]}, "structure_after_dft": {"cell_A": [[0.0, 5.606, 0.0], [-8.092, -2.803, 0.0], [0.0, 0.0, 26.562]], "symbols": ["Mo", "S", "Se", "Mo", "S", "Se", "Mo", "S", "Se", "Mo", "S", "Se", "Mo", "S", "Se", "Al", "Al", "Al", "Al", "Al", "Al", "Al", "Al", "Al", "Al", "Al", "Al", "Al", "Al", "Al", "Al", "Al", "Al", "Al", "Al", "Al", "Al", "Al", "Al"], "positions_A": [[-11.714, 0.95, 17.838], [-11.748, 2.839, 16.322], [-11.74, 2.856, 19.505], [-8.516, 0.952, 17.837], [-8.482, 2.84, 16.322], [-8.49, 2.856, 19.507], [-10.115, 3.826, 17.828], [-10.115, 5.651, 16.262], [-10.115, 5.648, 19.559], [-5.292, 0.995, 17.826], [-5.221, 2.842, 16.27], [-5.255, 2.845, 19.536], [-6.846, 3.795, 17.827], [-6.918, 5.644, 16.27], [-6.883, 5.649, 19.533], [-0.023, 0.012, 13.887], [-4.024, 0.013, 13.886], [0.041, 2.814, 13.906], [-4.087, 2.812, 13.906], [-6.067, 1.409, 12.648], [-2.024, 4.204, 12.661], [-6.071, -1.395, 12.647], [-2.022, 1.417, 12.659], [-4.046, 0.0, 11.127], [0.0, 2.803, 11.127], [-4.046, 2.803, 11.127], [0.0, 0.0, 11.127], [-2.023, 4.204, 9.82], [-6.069, -1.402, 9.82], [-2.023, 1.402, 9.82], [-6.069, 1.402, 9.82], [0.0, 2.803, 8.325], [-4.046, 2.803, 8.325], [0.0, 0.0, 8.325], [-4.046, 0.0, 8.325], [-6.069, -1.402, 7.084], [-2.023, 1.402, 7.084], [-6.069, 1.402, 7.084], [-2.023, 4.204, 7.084]]}}, {"contact_thickness": "7 planes", "contact_strains": [0.0143, -0.0062], "area_A2": 45.36, "weight": 0.5, "values": {"electron_barrier_eV": 0.284, "hole_barrier_eV": 1.664, "work_function_of_slab_underside_eV": 4.066, "vacuum_level_change_on_adding_sheet_eV": -0.065, "rigid_work_of_separation_J_per_m2": 0.754, "spacing_between_outer_planes_A": 2.419}, "largest_force_eV_per_A": 0.026, "structure_from_learned_potential": {"cell_A": [[0.0, 5.606, 0.0], [-8.092, -2.803, 0.0], [0.0, 0.0, 27.977]], "symbols": ["Mo", "S", "Se", "Mo", "S", "Se", "Mo", "S", "Se", "Mo", "S", "Se", "Mo", "S", "Se", "Al", "Al", "Al", "Al", "Al", "Al", "Al", "Al", "Al", "Al", "Al", "Al", "Al", "Al", "Al", "Al", "Al", "Al", "Al", "Al", "Al", "Al", "Al", "Al", "Al", "Al", "Al", "Al"], "positions_A": [[-7.904, 3.808, 19.285], [-7.909, 5.679, 17.766], [-7.908, 5.696, 20.963], [-4.68, 3.812, 19.276], [-4.653, 5.68, 17.752], [-4.668, 5.692, 20.961], [-6.286, 6.635, 19.268], [-6.301, 8.489, 17.733], [-6.286, 8.483, 20.977], [-1.441, 3.826, 19.265], [-1.402, 5.684, 17.728], [-1.439, 5.682, 20.97], [-3.042, 6.622, 19.267], [-3.077, 8.486, 17.737], [-3.05, 8.489, 20.963], [-0.041, -0.006, 15.39], [-4.094, 0.011, 15.341], [0.013, 2.811, 15.334], [-3.976, 2.811, 15.359], [-6.072, 1.423, 14.064], [-2.021, 4.218, 14.052], [-6.074, -1.408, 14.083], [-2.02, 1.404, 14.063], [-4.046, 0.0, 12.558], [0.0, 2.803, 12.558], [-4.046, 2.803, 12.558], [0.0, 0.0, 12.558], [-2.023, 4.204, 11.166], [-6.069, -1.402, 11.166], [-2.023, 1.402, 11.166], [-6.069, 1.402, 11.166], [0.0, 2.803, 9.774], [-4.046, 2.803, 9.774], [0.0, 0.0, 9.774], [-4.046, 0.0, 9.774], [-6.069, -1.402, 8.31], [-2.023, 1.402, 8.31], [-6.069, 1.402, 8.31], [-2.023, 4.204, 8.31], [-4.046, 2.803, 7.0], [0.0, 0.0, 7.0], [-4.046, 0.0, 7.0], [0.0, 2.803, 7.0]]}, "structure_after_dft": {"cell_A": [[0.0, 5.606, 0.0], [-8.092, -2.803, 0.0], [0.0, 0.0, 27.977]], "symbols": ["Mo", "S", "Se", "Mo", "S", "Se", "Mo", "S", "Se", "Mo", "S", "Se", "Mo", "S", "Se", "Al", "Al", "Al", "Al", "Al", "Al", "Al", "Al", "Al", "Al", "Al", "Al", "Al", "Al", "Al", "Al", "Al", "Al", "Al", "Al", "Al", "Al", "Al", "Al", "Al", "Al", "Al", "Al"], "positions_A": [[-7.898, 3.794, 19.335], [-7.91, 5.657, 17.795], [-7.906, 5.678, 21.014], [-4.68, 3.794, 19.329], [-4.639, 5.657, 17.786], [-4.656, 5.673, 21.013], [-6.278, 6.607, 19.316], [-6.302, 8.466, 17.771], [-6.286, 8.463, 21.031], [-1.442, 3.801, 19.316], [-1.389, 5.659, 17.764], [-1.424, 5.661, 21.026], [-3.027, 6.601, 19.321], [-3.087, 8.461, 17.772], [-3.055, 8.469, 21.018], [-0.028, 0.02, 15.378], [-4.084, 0.022, 15.35], [0.01, 2.822, 15.34], [-3.99, 2.82, 15.364], [-6.07, 1.417, 14.069], [-2.02, 4.217, 14.062], [-6.068, -1.394, 14.068], [-2.026, 1.412, 14.057], [-4.046, 0.0, 12.558], [0.0, 2.803, 12.558], [-4.046, 2.803, 12.558], [0.0, 0.0, 12.558], [-2.023, 4.204, 11.146], [-6.069, -1.402, 11.146], [-2.023, 1.402, 11.146], [-6.069, 1.402, 11.146], [0.0, 2.803, 9.735], [-4.046, 2.803, 9.735], [0.0, 0.0, 9.735], [-4.046, 0.0, 9.735], [-6.069, -1.402, 8.268], [-2.023, 1.402, 8.268], [-6.069, 1.402, 8.268], [-2.023, 4.204, 8.268], [-4.046, 2.803, 6.959], [0.0, 0.0, 6.959], [-4.046, 0.0, 6.959], [0.0, 2.803, 6.959]]}}], "notes_on_the_results": {"notes": ["the sheet is polar, so its ionisation energy and affinity are those of the side that faces the contact; on the free sheet's far side the vacuum level differs from that side's by −0.74 eV, in r²SCAN+rVV10"]}, "run_times": ["starting structure from the learned potential PET-MAD, 2 runs (39 to 43 atoms): 39 to 55 s each on 16 vCPUs (AMD EPYC).", "r²SCAN+rVV10 relaxation in our DFT code, 2 runs (39 to 43 atoms): 78 to 82 s each on 16 vCPUs (AMD EPYC, Intel Xeon).", "r²SCAN+rVV10 single point in our DFT code, 2 runs (39 to 43 atoms): 56 to 87 s each on 16 vCPUs (AMD EPYC, Intel Xeon).", "r²SCAN+rVV10 single points on the whole and its two parts in our DFT code, 2 runs (39 to 43 atoms): 64 to 82 s each on 16 vCPUs (Intel Xeon).", "single point in r²SCAN+rVV10, in our DFT code, 2 runs (24 to 28 atoms): 15 to 30 s each on 8 vCPUs (AMD EPYC, Intel Xeon)."]}